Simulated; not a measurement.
{"formula": "Ag2CdGeTe3Se", "space_group": "Cm", "property": "second-order optical susceptibility", "method": {"name": "r²SCAN perturbation theory to third order, for the electrons at low frequency with the ions held, on the structure from r²SCAN+rVV10", "program": "The DFT code, with our own scripts for the figures over directions", "known_error": "The error of these figures isn't known, since our tests against measurement counted no such run."}, "notes": ["The response has local fields but no excitons, and keeps r²SCAN's own gap, which is about 0.3 eV on its k-mesh, though a mesh can miss the band edges.", "If spin–orbit coupling, which this response leaves out, makes the real gap narrower than r²SCAN's is without it, the electrons' response is probably larger, and if it closes or inverts the gap these values don't hold.", "The remaining notes are on the crystal's structure and ground state.", "The ground state's two gaps alone don't show whether spin–orbit coupling has inverted the bands.", "r²SCAN+rVV10 puts Cu's and Ag's filled d levels too high, so such a compound's gap is typically 0.6 to 1.1 eV too narrow, and can close.", "With spin–orbit coupling a gap in r²SCAN+rVV10 is usually too narrow, unless the bands are inverted, so it needn't be nearer the real one than the gap without."], "caution": "Some of these results are doubtful; see the notes after them.", "values": {"powder_d_pm_per_V": null, "largest_d_with_pump_and_harmonic_polarised_alike_pm_per_V": null}, "structure": {"cell": {"a": 8.714, "b": 8.848, "c": 7.561, "beta": 124.39}, "sites": [["Ag", "4b", 0, 0.2339, 0], ["Cd", "2a", 0.5094, 0, 0.4776], ["Ge", "2a", 0.0196, 0, 0.4802], ["Te", "2a", 0.6554, 0, 0.2217], ["Te", "4b", 0.1229, 0.234, 0.7317], ["Se", "2a", 0.1312, 0, 0.2537]], "relaxed_in": "r²SCAN+rVV10", "starting_structure": "a calculated one from the Open Quantum Materials Database"}, "ground_state": {"method": "r²SCAN+rVV10", "program": "dft", "energy_above_hull_meV_per_atom": 27, "magnetic_order": "none"}, "notes_on_the_results": {"notes": ["This run failed a check, so its figures are only in these notes, as calculated, and aren't given as values. In r²SCAN+rVV10 the gap is only 0.24 eV, under our limit of 0.3 eV, below which a response of third order may be far off. In r²SCAN+rVV10 the least direct gap is only 0.29 eV, under our limit of 0.7 eV, below which a response of third order depends strongly on the gap, and may not be converged.", "d = χ⁽²⁾/2 in pm/V, with x along a, y along b and z normal to both: d₁₁ = −937, d₁₃ = −601, d₃₃ = −415, d₃₁ = −376, d₃₂ = +336, d₁₂ = −43.8, and symmetry gives the rest.", "Kurtz and Perry's root mean square over orientations, as for a powder, is 716 pm/V. With the pump and its harmonic polarised alike, d reaches 1527 pm/V, at θ = 50° from z and φ = 0° from x.", "The electrons' refractive index at low frequency is 3.296 for light polarised at θ = 67° from z and φ = 180° from x; 3.379 along b; 3.502 at θ = 23° from z and φ = 0° from x (x lies along a, and z is normal to a and b). Miller's ratio, the powder's d over the cube of the mean susceptibility of 10.5, is 0.616 pm/V. The run bounds its own numerical error at 2.30 pm/V in an entry of d."]}, "run_times": {"this_property": ["r²SCAN DFPT Raman tensors and χ⁽²⁾ with their ground state (8 atoms, 48 k-points, 8×8×8 k-mesh for the density and further k-points of its own for the field's response): 62 min on 16 vCPUs (AMD EPYC)."]}}